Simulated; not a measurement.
{"material": "amorphous Al₇₃Y₂₁Si₆ oxynitride with 31% N", "family": "silicate glasses and oxynitrides", "design": {"base": "Al", "second": "Si", "second_percent": 6, "third": "Y", "third_percent": 21, "fourth": null, "fourth_percent": 0, "nitrogen": 31}, "nominal_atomic_percent": {"Al": 31.4, "N": 17.66, "O": 39.32, "Si": 2.58, "Y": 9.03}, "method": "One cell of this glass, which learned potentials quenched from the melt and DFT then relaxed. One cell's values scatter about the glass's. Springs kept the hot anions from pairing. So fast a quench leaves more disorder than a real glass has, and the composition may really crystallise or unmix. VASP then calculated the cells in r²SCAN+rVV10 at one k-point, without spin. A cell counts as relaxed if no force is over 0.15 eV/Å. A learned potential proposes how the ions follow a strain or a field, and directions in which it slides are pinned. That can leave one cell's modulus a fifth too high. The moduli are Voigt's averages, an upper bound. Neighbours are counted within 1.32 times the cation's usual distance to its three nearest anions, and their means are over the cations. The mean bond length averages each kind of bond's median. The formation energy is from the elements' crystals and molecules, whose runs had their own cutoff and k-meshes, with no correction. The electrons' responses are plain r²SCAN's. The spectrum is of independent electrons on a finer mesh, with the empty bands raised by HSE06's shift. Tauc's line is fitted where α is 30,000 to 200,000 per cm, and no gap is given where it ends well below the cells' lowest transitions. The index is at 633 nm, from ε∞ in a finite field, with that spectrum's dispersion.", "check_against_measurements": {"summary": "Against measurements on dense films and bulk glasses of oxides and oxynitrides, this method's mean error, and its root-mean-square error in a change, were: density 1% low and 5% (45 cases); Young's modulus 18% low and 21% (29 cases); index 1% high and 3% (34 cases); dielectric constant κ 3% low and 37% (76 cases); Tauc gap 13% low and 23% (31 cases, and 1 with no value). Over amorphous materials of all sorts, they were 1% high and 2% for 50 bond lengths, and 1% high and 13% for 53 coordination numbers. No formation energy or thermal conductivity was compared.", "properties": {"density": {"bar": "met", "least_change_taken_as_resolved": "12%"}, "Young's modulus": {"bar": "missed, with an error in a change of 21% (23% among films), against a bar of 11% and 64% for predicting no change", "least_change_taken_as_resolved": "26%"}, "refractive index": {"bar": "missed, with an error in a change of 4.1% among films, against a bar of 3.5% and 19% for predicting no change", "least_change_taken_as_resolved": "7%"}, "dielectric constant κ": {"bar": "missed, with an error in a change of 37% (45% among films), against a bar of 15% and 90% for predicting no change", "least_change_taken_as_resolved": "45%"}, "Tauc gap": {"bar": "missed, with an error in a change of 23%, against a bar of 9% and 39% for predicting no change", "least_change_taken_as_resolved": "26%"}, "mean bond length": {"bar": "missed, with an error in a change of 2.7% among films, against a bar of 2% and 22% for predicting no change", "least_change_taken_as_resolved": "4%"}, "mean coordination number": {"bar": "missed, with an error in a change of 13% (15% among films), against a bar of 10% and 69% for predicting no change", "least_change_taken_as_resolved": "17%"}}}, "atoms_in_the_cell": {"Al": 32, "N": 17, "O": 40, "Si": 2, "Y": 9}, "density_g_per_cm3": 3.599, "youngs_modulus_gpa": 146.293, "mean_coordination": 4.651, "mean_bond_length_angstrom": 1.967, "formation_energy_ev_per_atom": -2.738, "static_dielectric_constant": 10.841, "refractive_index": 1.874, "tauc_gap_ev": 4.814, "bulk_modulus_gpa": 113.381, "shear_modulus_gpa": 56.925, "electronic_dielectric_constant": 3.421, "hse06_gap_between_levels_at_gamma_ev": 4.093, "failures": [], "structure_from_the_learned_potential": {"cubic_cell_side_angstrom": 10.641, "positions_angstrom": {"Al": [[8.5, 7.286, 1.081], [1.925, 5.811, 1.516], [7.635, 4.602, 10.502], [6.245, 9.732, 1.826], [2.371, 5.628, 7.57], [4.609, 9.176, 4.492], [4.559, 1.236, 2.857], [8.524, 1.324, 6.24], [4.925, 3.481, 5.096], [3.775, 6.215, 3.546], [8.411, 10.095, 10.088], [9.214, 8.894, 7.078], [2.267, 4.455, 4.65], [8.47, 3.771, 8.244], [0.57, 0.101, 7.295], [5.605, 4.684, 7.805], [7.962, 4.283, 5.378], [6.967, 2.619, 2.387], [10.371, 5.426, 6.387], [4.976, 5.069, 1.068], [9.304, 9.567, 1.814], [6.4, 7.317, 6.032], [2.435, 2.812, 1.856], [2.278, 1.309, 4.606], [6.922, 1.931, 9.015], [6.791, 5.277, 2.973], [7.468, 9.842, 4.682], [4.016, 7.87, 0.199], [10.419, 10.412, 4.463], [3.142, 3.928, 9.847], [0.747, 10.047, 9.796], [3.758, 8.652, 7.561]], "N": [[0.304, 9.115, 8.245], [2.406, 7.467, 7.119], [9.38, 4.086, 9.797], [10.333, 7.39, 6.301], [10.068, 10.341, 0.365], [6.568, 4.143, 1.297], [3.789, 4.733, 8.28], [0.593, 6.057, 8.452], [3.745, 0.141, 4.179], [9.703, 10.511, 6.188], [3.22, 4.398, 0.998], [7.658, 9.038, 0.853], [1.429, 4.618, 6.259], [3.253, 1.204, 1.582], [6.757, 3.825, 9.011], [1.958, 5.774, 3.392], [5.109, 8.699, 6.2]], "O": [[0.71, 2.953, 1.588], [7.869, 8.447, 5.767], [6.243, 6.387, 7.534], [8.789, 4.831, 6.941], [5.289, 2.707, 3.544], [0.613, 1.119, 3.776], [2.244, 9.67, 10.568], [3.996, 5.004, 4.89], [7.9, 1.125, 10.196], [2.379, 2.933, 3.762], [3.426, 2.265, 9.39], [7.991, 6.365, 10.339], [7.021, 0.603, 5.588], [8.994, 2.688, 5.324], [8.694, 2.211, 2.01], [5.154, 6.507, 0.036], [5.702, 0.81, 8.599], [8.885, 9.963, 3.552], [4.674, 9.285, 1.146], [6.207, 9.22, 3.584], [7.53, 3.851, 3.695], [1.541, 1.056, 6.194], [9.858, 7.922, 2.039], [0.695, 1.005, 8.83], [3.296, 10.358, 7.766], [1.36, 3.83, 9.459], [3.574, 7.928, 3.88], [4.461, 8.486, 9.212], [8.154, 9.125, 8.569], [6.18, 0.865, 2.107], [7.028, 6.12, 4.822], [3.847, 2.401, 6.012], [0.867, 9.154, 3.896], [7.958, 6.386, 2.423], [6.247, 3.883, 6.213], [9.705, 5.162, 4.65], [2.731, 7.363, 1.245], [0.473, 5.703, 0.558], [8.281, 2.049, 7.802], [5.175, 5.908, 2.644]], "Si": [[0.215, 5.003, 9.768], [0.759, 7.582, 7.712]], "Y": [[2.209, 2.593, 7.62], [10.004, 2.051, 0.168], [2.441, 9.685, 2.153], [6.554, 7.63, 9.284], [1.624, 7.487, 4.916], [9.047, 7.14, 4.121], [4.956, 0.568, 6.606], [10.056, 3.098, 3.409], [3.958, 0.317, 10.002]]}}, "structure_relaxed_by_dft": {"cubic_cell_side_angstrom": 10.623, "positions_angstrom": {"Al": [[8.499, 7.273, 1.075], [1.911, 5.798, 1.515], [7.617, 4.597, 10.486], [6.241, 9.709, 1.822], [2.361, 5.618, 7.575], [4.604, 9.158, 4.475], [4.556, 1.233, 2.845], [8.503, 1.322, 6.234], [4.917, 3.477, 5.085], [3.77, 6.205, 3.53], [8.392, 10.085, 10.072], [9.194, 8.876, 7.064], [2.261, 4.443, 4.645], [8.451, 3.759, 8.229], [0.57, 0.095, 7.276], [5.591, 4.674, 7.792], [7.947, 4.289, 5.368], [6.956, 2.609, 2.382], [10.356, 5.421, 6.382], [4.972, 5.062, 1.068], [9.292, 9.563, 1.813], [6.387, 7.297, 6.015], [2.43, 2.811, 1.851], [2.273, 1.301, 4.58], [6.9, 1.93, 9.009], [6.791, 5.264, 2.968], [7.455, 9.824, 4.671], [4.013, 7.86, 0.193], [10.401, 10.399, 4.46], [3.135, 3.922, 9.828], [0.747, 10.035, 9.777], [3.751, 8.638, 7.547]], "N": [[0.292, 9.106, 8.231], [2.397, 7.457, 7.126], [9.356, 4.077, 9.786], [10.308, 7.381, 6.294], [10.051, 10.328, 0.36], [6.556, 4.126, 1.295], [3.781, 4.73, 8.275], [0.582, 6.047, 8.442], [3.742, 0.139, 4.167], [9.678, 10.49, 6.177], [3.217, 4.39, 0.999], [7.655, 9.018, 0.852], [1.429, 4.615, 6.255], [3.242, 1.198, 1.579], [6.74, 3.822, 8.997], [1.955, 5.757, 3.384], [5.09, 8.676, 6.184]], "O": [[0.708, 2.98, 1.588], [7.848, 8.429, 5.754], [6.228, 6.372, 7.517], [8.777, 4.824, 6.93], [5.29, 2.699, 3.541], [0.621, 1.099, 3.736], [2.24, 9.642, 10.549], [3.989, 4.998, 4.878], [7.873, 1.126, 10.195], [2.368, 2.927, 3.756], [3.42, 2.263, 9.369], [7.986, 6.358, 10.312], [7.006, 0.605, 5.575], [9.001, 2.69, 5.335], [8.683, 2.19, 2.023], [5.151, 6.495, 0.033], [5.687, 0.803, 8.588], [8.869, 9.955, 3.548], [4.671, 9.265, 1.146], [6.199, 9.196, 3.577], [7.534, 3.84, 3.687], [1.529, 1.045, 6.162], [9.852, 7.92, 2.034], [0.69, 1.013, 8.804], [3.271, 10.339, 7.735], [1.357, 3.825, 9.438], [3.561, 7.925, 3.85], [4.457, 8.477, 9.19], [8.139, 9.12, 8.553], [6.174, 0.858, 2.099], [7.032, 6.092, 4.817], [3.833, 2.402, 5.995], [0.854, 9.121, 3.917], [7.958, 6.373, 2.417], [6.237, 3.868, 6.204], [9.705, 5.16, 4.638], [2.726, 7.344, 1.233], [0.458, 5.704, 0.559], [8.261, 2.039, 7.798], [5.177, 5.897, 2.644]], "Si": [[0.206, 4.991, 9.751], [0.75, 7.575, 7.708]], "Y": [[2.202, 2.586, 7.601], [9.985, 2.047, 0.182], [2.426, 9.652, 2.151], [6.546, 7.621, 9.26], [1.637, 7.461, 4.925], [9.048, 7.144, 4.109], [4.94, 0.568, 6.592], [10.038, 3.101, 3.41], [3.947, 0.322, 9.997]]}}, "run_times": ["melt and quench on the learned potential PET-MAD-S 1.6 (with VASP's single points, to correct its pressure), 6 runs (100 atoms): 2,697 to 6,159 s each on 4 vCPUs (AMD EPYC, Intel Xeon).", "r²SCAN+rVV10 relaxation in VASP, 6 runs (100 atoms): 226 to 430 s each on 16 vCPUs (AMD EPYC, Intel Xeon).", "r²SCAN response to a field in VASP, 4 runs (100 atoms): 1,004 to 1,939 s each on 16 vCPUs (AMD EPYC, Intel Xeon).", "r²SCAN+rVV10 force constants in VASP, 4 runs (100 atoms): 459 to 830 s each on 16 vCPUs (AMD EPYC, Intel Xeon).", "r²SCAN+rVV10 elastic constants in VASP, 6 runs (100 atoms): 644 to 913 s each on 16 vCPUs (AMD EPYC, Intel Xeon).", "HSE06 levels in VASP, 4 runs (100 atoms): 139 to 215 s each on 16 vCPUs (AMD EPYC).", "r²SCAN optical spectrum in VASP, 4 runs (100 atoms): 428 to 762 s each on 16 vCPUs (AMD EPYC, Intel Xeon)."]}